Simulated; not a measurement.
{"formula": "TiFe6Ga", "space_group": "P4/mmm", "property": "electric field gradients and quadrupole couplings", "method": {"name": "r²SCAN", "program": "dft", "known_error": "In our tests on 74 crystals, none a known magnet or with a U, 83 quadrupole couplings lay typically 10% from the measured ones, but small ones can be far off, and in four salts with nearly degenerate d orbitals Fe's Mössbauer splittings were mostly 1.6 to 3 times too large."}, "notes": ["The gradients are for atoms at rest. Vzz is the tensor's principal value of largest size. A coupling is the size of eQVzz/h, for the isotope's tabulated quadrupole moment Q (Stone, IAEA, INDC(NDS)-0833, 2021). A site's number counts its element's sites in the structure's order.", "At Ti, Fe1, Fe2 and Fe3, a coarser mesh of k-points may change the gradient by up to a quarter, or by 0.04 × 10²¹ V/m² where it is small.", "The gradients are those of the magnetic state, whose order, uneven filling of the orbitals or slight distortion can give a site a gradient or an asymmetry that the structure's symmetry forbids. Where it makes a site's atoms differ, the largest is given. An NQR line leaves out the hyperfine field of that order, which would split it.", "The remaining notes are on the crystal's structure and ground state.", "r²SCAN puts the magnetic metals Cr, Fe and Co too low in energy beside many of their compounds, so one that has been made can seem unstable, most of all where that element is among its competing phases.", "r²SCAN can give a metal moments that are too large, or that the real one lacks, and can choose the wrong order."], "values": {"sites": {"Ti": {"Vzz_1e21_V_per_m2": -1.58, "asymmetry": 0.0, "isotope": "49Ti", "quadrupole_coupling_size_MHz": 9.44, "highest_NQR_line_MHz": 2.02}, "Fe1": {"Vzz_1e21_V_per_m2": -1.75, "asymmetry": 0.0}, "Fe2": {"Vzz_1e21_V_per_m2": -8.21, "asymmetry": 0.0}, "Fe3": {"Vzz_1e21_V_per_m2": -3.33, "asymmetry": 0.24}, "Ga": {"Vzz_1e21_V_per_m2": -0.11, "asymmetry": 0.0, "Vzz_axis": "along c", "isotope": "69Ga", "quadrupole_coupling_size_MHz": 0.452, "highest_NQR_line_MHz": 0.226}}}, "structure": {"cell": {"a": 3.546, "c": 7.868}, "sites": [["Ti", "1a", 0, 0, 0], ["Fe", "1c", 0.5, 0.5, 0], ["Fe", "1d", 0.5, 0.5, 0.5], ["Fe", "4i", 0, 0.5, 0.2586], ["Ga", "1b", 0, 0, 0.5]], "relaxed_in": "r²SCAN", "starting_structure": "a guess, made by putting other elements into another crystal's structure, and relaxing or resizing it with learned potentials"}, "ground_state": {"method": "r²SCAN", "program": "dft", "energy_above_hull_meV_per_atom": 67, "magnetic_order": "ferrimagnetic"}, "notes_on_the_results": {"notes": ["By Löwdin's projections, Ga's p orbital along the axis of Vzz holds 1.02 electrons, and the two across it 0.94 each on average. These counts move charge from anions to cations, so they compare only between sites with like neighbours, and to about 0.03 electron. In our tests an imbalance of under 0.2 electron followed the gradient poorly."]}, "run_times": {"this_property": ["r²SCAN single point with electric field gradients, 2 runs (8 atoms, spin-polarised): 57 s (1,960 k-points) and 62 s (4,046 k-points) on 16 vCPUs (Intel Xeon).", "r²SCAN single point (8 atoms, 968 k-points, spin-polarised): 46 s on 4 vCPUs (AMD EPYC).", "Together these used 35 vCPU-minutes."]}}